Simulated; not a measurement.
{"material": "amorphous SiO₂/largely crystalline HfO₂ with an oxide layer of 50% Ce and 50% Dy", "family": "dipole layers between amorphous silica and largely crystalline hafnia", "design": {"dopant": "Ce", "codopant": "Dy", "share": 50}, "added_cations_1e14_per_cm2": {"Ce": 3.63, "Dy": 3.63}, "method": "Learned potentials made this structure. NEP89 quenched the two films, and PET-MAD relaxed them, and then, with every mass set to 25 u, melted the middle of the stack at 5000 K, held it at 3200 K for 4.5 ps, cooled it to 1400 K in 9 ps and then to 100 K, and relaxed it. r²SCAN in our DFT code at 500 eV (PAW, Γ point, dipole correction) then relaxed it for up to 12 steps, towards 0.12 eV/Å. Atoms tagged 0 stayed where the potentials put them, and those tagged 2 moved as one body. The undoped stacks' and crystalline oxides' values were calculated beforehand in our DFT code, with the same PAW files. A threshold shift is the vacuum step of a blank, which is the same stack with a layer of HfO₂, less this stack's. The learned potential is poor for open 4f shells, so it melted Y in place of Dy, and only the DFT relaxation tells the two apart. There Dy is trivalent, with its 4f electrons held in the core, so their levels are left out of the gap.", "check_against_measurements": "This method missed its check: for six elements, differences between mean shifts were 0.32 V off, where 0.25 was allowed and predicting no change gives 0.44. That supports a large change's direction, and not its size. The other quantities are unchecked. No measured shift was compared for Ce. Measured with Dy alone, in other stacks: about −0.25 V from a 1 nm cap, of which an unknown share reached the interface (Van Elshocht et al., Journal of Vacuum Science and Technology B 27, 209, 2009).", "limits": "There is no silicon channel, gate metal or fixed charge, and the layer was put at the interface by hand. The potentials have no explicit long-range electrostatics. PET-MAD's energies favour large dipoles more than r²SCAN's do, so it probably exaggerates differences between layers. The slab's free faces can set its gap. The melt's height is fixed by an assumed volume for each oxide, which the added thickness mostly repeats.", "note": "This is one small glass. Its step scatters from glass to glass by 0.6 to 1.2 V, depending on the layer, so only the mean of many is a prediction. A state's shares are as our DFT code divides it among the atoms, and another division would give other shares.", "caution": "Some of these results are doubtful; see the notes after them.", "zero_of_the_shifts": "The blank only adds HfO₂ to HfO₂, which should shift nothing, yet its vacuum step lies 0.26 ± 0.05 V from that of the stack with no layer, for an unknown cause. So the zero of these shifts is unsure by about that much, and those from the blank were mostly more negative than the measured ones.", "threshold_shift_of_all_cells_V": {"mean": -0.493, "standard_error": 0.064, "cells": 121, "mean_from_the_stack_with_no_layer": -0.224}, "r2SCAN": {"vacuum_step_hafnia_less_silica_eV": -0.345, "slab_gap_eV": 1.004, "highest_filled_state_shares": {"O": 0.95, "Si": 0.0, "Hf": 0.05, "Ce": 0.0, "Dy": 0.0}, "lowest_empty_state_shares": {"O": 0.03, "Si": 0.0, "Hf": 0.0, "Ce": 0.97, "Dy": 0.0}, "threshold_shift_V": -0.921, "largest_force_left_eV_per_angstrom": 0.071, "dopants": {"Ce": {"effective_coordination_number": 5.15, "oxygen_bond_angstrom": 2.255, "share_of_its_oxygens_on_Si": 0.48, "share_of_its_oxygens_on_Hf": 0.52}, "Dy": {"effective_coordination_number": 6.04, "oxygen_bond_angstrom": 2.305, "share_of_its_oxygens_on_Si": 0.38, "share_of_its_oxygens_on_Hf": 0.57}}, "Si_O_Si_bridges": 42, "oxygens_on_one_Si": 12, "O_O_bonds": 0}, "structure_from_the_learned_potentials": {"cell_angstrom": [10.5, 10.5, 29.0], "elements": "O O Si O O O O O O Si Si O Si Si Si O O O Si O O O Si O O O Si Si O O Si O O O Si O Si O O Si O O O O O Si O Si O Si Si O O Si Si Si O O O O O Si O O O O Si Si O O O O Hf O O Hf Hf O O Hf O O O Hf O O O O O O O O O Hf O O O Hf Hf O O Hf O Hf O O Hf O Hf O Hf O O O Hf O Hf Hf O O O O O Hf Hf O Hf Hf Hf Hf O O O O O O Hf O O O O Hf O O O O O Ce O O O O Dy Ce Ce Dy Dy O O O O Dy O O O Ce", "tags": "0111101110000010111110111110000101101110001000100110001101101110110101012112212111112221121122221122211112222121211112222211211211111122112222221111111111111111111111", "positions_angstrom": [[4.499, 5.243, 8.124], [2.006, 2.252, 9.637], [6.243, 3.493, 11.669], [7.778, 1.849, 14.022], [5.782, 6.733, 9.814], [5.368, 9.921, 7.954], [6.818, 4.39, 12.841], [8.781, 10.454, 10.021], [3.533, 6.057, 10.749], [0.792, 3.009, 8.774], [7.914, 2.068, 6.5], [8.447, 5.785, 8.633], [2.76, 0.124, 5.76], [0.438, 2.083, 5.99], [9.196, 6.72, 9.748], [2.792, 8.955, 5.346], [6.622, 9.021, 10.188], [9.831, 8.163, 9.314], [2.96, 6.61, 12.219], [10.392, 5.889, 10.45], [2.727, 0.986, 11.749], [0.823, 3.657, 5.605], [6.56, 7.593, 10.913], [6.249, 0.977, 9.952], [9.269, 10.179, 14.084], [7.655, 2.847, 11.008], [1.682, 2.856, 14.693], [3.788, 9.513, 8.147], [1.086, 4.467, 8.056], [6.609, 2.054, 5.495], [2.963, 7.455, 6.177], [8.108, 7.018, 10.943], [4.731, 3.863, 5.87], [3.945, 6.392, 13.519], [4.739, 5.51, 9.759], [4.02, 1.155, 5.341], [3.793, 1.712, 12.796], [0.88, 10.374, 10.055], [6.18, 7.802, 12.446], [8.201, 5.135, 7.176], [9.337, 1.757, 5.747], [6.716, 5.608, 6.607], [9.588, 1.453, 12.074], [8.079, 3.522, 7.204], [2.84, 0.066, 7.379], [6.01, 0.874, 8.369], [5.443, 4.212, 10.424], [5.057, 2.26, 6.027], [9.622, 5.495, 6.406], [9.259, 2.746, 11.114], [7.276, 10.406, 10.618], [3.342, 8.028, 7.654], [1.396, 0.926, 5.299], [5.08, 5.308, 6.595], [2.277, 0.7, 10.19], [0.108, 5.397, 11.977], [7.493, 1.018, 7.69], [2.478, 3.394, 16.062], [5.134, 2.36, 12.161], [1.676, 6.366, 6.194], [2.965, 2.924, 13.589], [8.541, 0.754, 13.139], [9.949, 2.923, 9.668], [4.261, 6.503, 5.796], [3.406, 10.12, 9.65], [2.598, 8.198, 12.415], [0.707, 5.04, 6.543], [10.061, 9.473, 10.314], [0.707, 1.94, 7.572], [9.645, 6.032, 13.088], [5.08, 1.998, 7.64], [10.117, 8.942, 11.848], [9.096, 4.558, 22.162], [8.725, 3.052, 16.241], [7.476, 7.71, 17.676], [3.845, 1.972, 23.267], [7.345, 1.973, 23.269], [3.516, 2.25, 18.405], [5.594, 5.921, 23.642], [1.855, 8.383, 17.3], [10.476, 7.592, 17.213], [5.661, 9.956, 19.847], [8.919, 7.422, 19.778], [9.171, 8.68, 18.364], [0.341, 8.695, 21.886], [9.097, 3.116, 23.691], [3.844, 8.694, 21.882], [7.122, 8.041, 14.857], [2.619, 9.325, 15.556], [3.848, 5.973, 21.683], [7.286, 5.027, 17.838], [0.446, 9.852, 18.093], [7.339, 8.693, 21.884], [9.089, 9.807, 22.169], [7.342, 5.974, 21.683], [9.09, 0.673, 23.641], [5.551, 1.988, 19.871], [6.957, 6.37, 16.234], [5.592, 9.811, 22.172], [7.349, 3.444, 21.875], [2.094, 3.114, 23.685], [0.294, 0.734, 19.564], [3.81, 9.927, 17.937], [5.427, 3.364, 18.389], [8.773, 4.667, 19.937], [0.345, 5.975, 21.682], [5.597, 4.561, 22.16], [5.593, 0.676, 23.648], [0.341, 7.218, 23.272], [7.504, 10.227, 17.903], [3.843, 7.219, 23.272], [3.965, 4.866, 17.858], [9.088, 8.362, 23.696], [5.585, 4.76, 19.988], [9.104, 3.58, 18.206], [2.681, 7.503, 18.83], [7.41, 6.169, 19.564], [0.343, 1.971, 23.265], [2.092, 5.919, 23.638], [3.847, 3.443, 21.873], [2.093, 0.672, 23.639], [0.34, 0.724, 21.682], [9.078, 10.046, 20.011], [7.38, 0.957, 19.599], [7.339, 7.218, 23.273], [1.487, 1.255, 14.858], [1.98, 3.815, 18.146], [2.092, 9.806, 22.166], [5.707, 8.919, 17.847], [3.86, 6.118, 19.56], [8.614, 5.888, 15.318], [0.247, 4.701, 17.564], [2.121, 10.452, 20.103], [0.264, 8.009, 14.46], [3.85, 0.724, 21.684], [2.092, 8.362, 23.694], [3.945, 0.659, 19.603], [9.123, 2.004, 19.596], [7.34, 0.724, 21.685], [0.345, 3.444, 21.871], [5.59, 8.365, 23.701], [2.096, 4.558, 22.16], [9.093, 5.921, 23.64], [5.595, 3.118, 23.686], [1.634, 5.646, 12.41], [0.765, 2.312, 18.45], [5.07, 7.424, 16.324], [3.69, 0.882, 16.092], [7.226, 2.421, 18.151], [9.973, 3.882, 12.033], [2.292, 6.612, 16.174], [5.519, 7.286, 19.207], [5.021, 8.591, 14.272], [1.278, 9.571, 13.672], [8.634, 7.958, 13.433], [7.248, 1.368, 16.16], [0.261, 5.963, 15.68], [0.471, 3.896, 14.504], [5.86, 4.885, 15.471], [2.335, 4.671, 19.936], [5.273, 2.313, 16.463], [8.566, 3.978, 14.161], [4.15, 0.489, 13.827], [7.399, 10.461, 12.241], [5.565, 10.089, 16.004], [3.897, 5.353, 15.495]]}, "structure_after_r2SCAN": {"cell_angstrom": [10.5, 10.5, 29.0], "elements": "O O Si O O O O O O Si Si O Si Si Si O O O Si O O O Si O O O Si Si O O Si O O O Si O Si O O Si O O O O O Si O Si O Si Si O O Si Si Si O O O O O Si O O O O Si Si O O O O Hf O O Hf Hf O O Hf O O O Hf O O O O O O O O O Hf O O O Hf Hf O O Hf O Hf O O Hf O Hf O Hf O O O Hf O Hf Hf O O O O O Hf Hf O Hf Hf Hf Hf O O O O O O Hf O O O O Hf O O O O O Ce O O O O Dy Ce Ce Dy Dy O O O O Dy O O O Ce", "tags": "0111101110000010111110111110000101101110001000100110001101101110110101012112212111112221121122221122211112222121211112222211211211111122112222221111111111111111111111", "positions_angstrom": [[4.499, 5.243, 8.124], [2.011, 2.247, 9.623], [6.264, 3.485, 11.629], [7.616, 1.777, 13.931], [5.777, 6.734, 9.753], [5.368, 9.921, 7.954], [6.89, 4.386, 12.768], [8.837, 10.512, 9.982], [3.514, 6.048, 10.674], [0.792, 3.009, 8.774], [7.914, 2.068, 6.5], [8.447, 5.785, 8.633], [2.76, 0.124, 5.76], [0.438, 2.083, 5.99], [9.194, 6.706, 9.755], [2.792, 8.955, 5.346], [6.79, 8.965, 10.016], [9.81, 8.157, 9.313], [2.956, 6.568, 12.146], [10.399, 5.894, 10.457], [2.751, 0.966, 11.704], [0.823, 3.657, 5.605], [6.571, 7.598, 10.824], [6.237, 0.932, 9.95], [9.099, 10.123, 14.095], [7.646, 2.815, 10.936], [1.661, 2.711, 14.571], [3.788, 9.513, 8.147], [1.086, 4.467, 8.056], [6.609, 2.054, 5.495], [2.963, 7.455, 6.177], [8.099, 6.963, 10.958], [4.731, 3.863, 5.87], [3.975, 6.329, 13.403], [4.745, 5.504, 9.734], [4.02, 1.155, 5.341], [3.831, 1.664, 12.738], [0.905, 10.346, 10.045], [6.1, 7.87, 12.314], [8.201, 5.135, 7.176], [9.337, 1.757, 5.747], [6.716, 5.608, 6.607], [9.535, 1.451, 12.115], [8.079, 3.522, 7.204], [2.84, 0.066, 7.379], [6.01, 0.874, 8.369], [5.456, 4.218, 10.401], [5.057, 2.26, 6.027], [9.622, 5.495, 6.406], [9.243, 2.71, 11.085], [7.319, 10.373, 10.531], [3.342, 8.028, 7.654], [1.396, 0.926, 5.299], [5.08, 5.308, 6.595], [2.287, 0.694, 10.164], [0.118, 5.357, 11.971], [7.493, 1.018, 7.69], [2.463, 3.131, 15.957], [5.155, 2.352, 12.118], [1.676, 6.366, 6.194], [2.97, 2.858, 13.517], [8.443, 0.696, 13.095], [9.947, 2.881, 9.647], [4.261, 6.503, 5.796], [3.415, 10.105, 9.643], [2.582, 8.143, 12.365], [0.707, 5.04, 6.543], [10.069, 9.472, 10.291], [0.707, 1.94, 7.572], [9.705, 5.991, 13.118], [5.08, 1.998, 7.64], [10.082, 8.956, 11.83], [9.044, 4.281, 21.998], [8.771, 2.808, 16.13], [7.409, 7.467, 17.512], [3.792, 1.694, 23.103], [7.292, 1.695, 23.105], [3.401, 1.97, 18.228], [5.541, 5.644, 23.478], [1.825, 8.211, 17.173], [10.465, 7.349, 17.153], [5.606, 9.716, 19.673], [8.827, 7.148, 19.619], [9.105, 8.413, 18.228], [0.288, 8.418, 21.722], [9.045, 2.839, 23.527], [3.792, 8.417, 21.719], [7.022, 7.834, 14.726], [2.595, 9.192, 15.385], [3.796, 5.695, 21.52], [6.906, 4.804, 17.678], [0.389, 9.66, 17.878], [7.286, 8.416, 21.72], [9.037, 9.53, 22.005], [7.29, 5.697, 21.52], [9.038, 0.395, 23.478], [5.51, 1.752, 19.645], [6.81, 6.127, 16.095], [5.54, 9.533, 22.008], [7.297, 3.167, 21.712], [2.041, 2.836, 23.521], [0.243, 0.459, 19.419], [3.736, 9.691, 17.776], [5.468, 3.202, 18.204], [8.686, 4.397, 19.668], [0.292, 5.698, 21.518], [5.545, 4.283, 21.996], [5.541, 0.398, 23.484], [0.289, 6.94, 23.108], [7.464, 9.99, 17.756], [3.791, 6.941, 23.108], [3.89, 4.646, 17.7], [9.036, 8.085, 23.532], [5.506, 4.52, 19.861], [9.237, 3.219, 18.101], [2.622, 7.269, 18.668], [7.316, 5.9, 19.408], [0.29, 1.694, 23.102], [2.04, 5.641, 23.474], [3.794, 3.165, 21.71], [2.04, 0.395, 23.475], [0.288, 0.446, 21.518], [9.054, 9.765, 19.845], [7.331, 0.722, 19.452], [7.287, 6.941, 23.109], [1.41, 1.113, 14.626], [1.968, 3.569, 18.017], [2.04, 9.528, 22.003], [5.658, 8.687, 17.727], [3.8, 5.881, 19.416], [8.514, 5.668, 15.271], [0.276, 4.481, 17.402], [2.071, 10.187, 19.926], [0.13, 8.006, 14.453], [3.798, 0.446, 21.521], [2.04, 8.084, 23.531], [3.891, 0.425, 19.448], [9.087, 1.717, 19.555], [7.288, 0.447, 21.521], [0.292, 3.166, 21.708], [5.537, 8.088, 23.537], [2.044, 4.28, 21.996], [9.041, 5.643, 23.476], [5.543, 2.841, 23.523], [1.666, 5.559, 12.364], [0.631, 2.116, 18.322], [4.974, 7.222, 16.181], [3.686, 0.719, 15.995], [7.275, 2.216, 18.025], [9.962, 3.855, 11.981], [2.221, 6.496, 15.956], [5.447, 7.058, 19.067], [4.895, 8.447, 14.165], [1.2, 9.509, 13.613], [8.551, 7.884, 13.388], [7.263, 1.134, 16.054], [0.164, 5.832, 15.593], [0.488, 3.786, 14.406], [5.707, 4.685, 15.258], [2.29, 4.416, 19.794], [5.291, 2.099, 16.36], [8.59, 3.812, 14.095], [4.188, 0.428, 13.746], [7.383, 10.376, 12.149], [5.516, 9.892, 15.893], [3.774, 5.173, 15.332]]}, "notes_on_the_results": {"known_limit": "Where our DFT code holds a lanthanide's 4f shell in the core, it uses pslibrary's PAW files with an added f projector. That projector was set by agreement with VASP, so a repeat in VASP isn't wholly independent. "}, "run_times": ["melt and quench of 2 cells with the learned potential PET-MAD, 64 runs (166 atoms): 2,069 to 6,482 s each on 4 vCPUs (AMD EPYC, Intel Xeon).", "r²SCAN relaxation in our DFT code, 128 runs (166 atoms): 449 to 12,205 s each on 16 vCPUs (AMD EPYC, Intel Xeon).", "HSE06 single point in our DFT code, 3 runs (166 atoms): 586 to 864 s each on 16 vCPUs (AMD EPYC, Intel Xeon)."]}